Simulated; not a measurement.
{"material": "amorphous SiO₂/largely crystalline HfO₂ with an oxide layer of 50% Dy and 50% Gd", "family": "dipole layers between amorphous silica and largely crystalline hafnia", "design": {"dopant": "Dy", "codopant": "Gd", "share": 50}, "added_cations_1e14_per_cm2": {"Dy": 3.63, "Gd": 3.63}, "method": "Learned potentials made this structure. NEP89 quenched the two films, and PET-MAD relaxed them, and then, with every mass set to 25 u, melted the middle of the stack at 5000 K, held it at 3200 K for 4.5 ps, cooled it to 1400 K in 9 ps and then to 100 K, and relaxed it. r²SCAN in VASP at 420 eV (PAW, Γ point, dipole correction) then relaxed it for up to 12 steps, towards 0.12 eV/Å. Atoms tagged 0 stayed where the potentials put them, and those tagged 2 moved as one body. A threshold shift is the vacuum step of a blank, which is the same stack with a layer of HfO₂, less this stack's. The learned potential is poor for open 4f shells, so it melted Y in place of Dy, and only the DFT relaxation tells the two apart. There Dy is trivalent, with its 4f electrons held in the core, so their levels are left out of the gap. The learned potential is poor for open 4f shells, so it melted Y in place of Gd, and only the DFT relaxation tells the two apart. There Gd is trivalent, with its 4f electrons held in the core, so their levels are left out of the gap. Our DFT code has no PAW file of Eu, Gd or Yb with 4f in the core, so VASP calculated these cells. The undoped ones are our DFT code's.", "check_against_measurements": "This method missed its check: for six elements, differences between mean shifts were 0.32 V off, where 0.25 was allowed and predicting no change gives 0.44. That supports a large change's direction, and not its size. The other quantities are unchecked. Measured with Dy alone, in other stacks: about −0.25 V from a 1 nm cap, of which an unknown share reached the interface (Van Elshocht et al., Journal of Vacuum Science and Technology B 27, 209, 2009). Measured with Gd alone, in other stacks: about −0.35 V from a cap of unknown dose, though +0.11 V without the gate's silicon overlayer (Caraveo-Frescas et al., Applied Physics Letters, 2012).", "limits": "There is no silicon channel, gate metal or fixed charge, and the layer was put at the interface by hand. The potentials have no explicit long-range electrostatics. PET-MAD's energies favour large dipoles more than r²SCAN's do, so it probably exaggerates differences between layers. The slab's free faces can set its gap. The melt's height is fixed by an assumed volume for each oxide, which the added thickness mostly repeats.", "note": "This is one small glass. Its step scatters from glass to glass by 0.6 to 1.2 V, depending on the layer, so only the mean of many is a prediction. A state's shares are of its weight inside VASP's PAW spheres, and another division would give other shares.", "caution": "Some of these results are doubtful; see the notes after them.", "zero_of_the_shifts": "The blank only adds HfO₂ to HfO₂, which should shift nothing, yet its vacuum step lies 0.26 ± 0.05 V from that of the stack with no layer, for an unknown cause. So the zero of these shifts is unsure by about that much, and those from the blank were mostly more negative than the measured ones.", "threshold_shift_of_all_cells_V": {"mean": -0.397, "standard_error": 0.07, "cells": 128, "mean_from_the_stack_with_no_layer": -0.133}, "r2SCAN": {"vacuum_step_hafnia_less_silica_eV": 0.274, "slab_gap_eV": 3.433, "highest_filled_state_shares": {"Si": 0.0, "O": 0.95, "Hf": 0.05, "Gd": 0.0, "Dy": 0.0}, "lowest_empty_state_shares": {"Si": 0.03, "O": 0.2, "Hf": 0.14, "Gd": 0.32, "Dy": 0.3}, "threshold_shift_V": -1.235, "largest_force_left_eV_per_angstrom": 0.229, "dopants": {"Dy": {"effective_coordination_number": 4.94, "oxygen_bond_angstrom": 2.233, "share_of_its_oxygens_on_Si": 0.39, "share_of_its_oxygens_on_Hf": 0.56}, "Gd": {"effective_coordination_number": 5.02, "oxygen_bond_angstrom": 2.277, "share_of_its_oxygens_on_Si": 0.53, "share_of_its_oxygens_on_Hf": 0.41}}, "Si_O_Si_bridges": 43, "oxygens_on_one_Si": 10, "O_O_bonds": 0}, "structure_from_the_learned_potentials": {"cell_angstrom": [10.5, 10.5, 29.0], "elements": "Si O Si O O Si Si O Si O O O O Si O Si O O O O Si O Si O O Si Si Si O O O O Si O O Si O O O Si O O O Si O Si O O O O O O O Si Si O O O O O O O Si Si Si O Si O O Si O O Hf Hf Hf Hf Hf O O O Hf Hf O Hf Hf O O O O O O Hf O O O O O O Hf Hf O Hf O O O O O O Hf O O O Hf O Hf O Hf Hf O O O O O Hf O Hf O O O O O Hf Hf O Hf Hf O O O O O O O O O Gd O Dy Gd O O O Gd O Dy O Dy O O Gd Dy O O O", "tags": "11110010100100000000010111100001010100101010001010110011000111111111001122212222211122112112121211111212111212122212112122121212122112212111212211111111111111111111", "positions_angstrom": [[7.161, 4.793, 9.142], [3.851, 4.206, 11.513], [0.679, 1.829, 11.102], [0.361, 7.213, 12.16], [0.617, 8.298, 5.773], [5.634, 7.336, 8.453], [5.425, 4.927, 11.638], [6.863, 6.361, 8.903], [9.825, 7.746, 10.982], [8.092, 10.269, 7.849], [0.619, 5.64, 5.909], [4.833, 8.033, 9.688], [3.835, 1.949, 5.283], [0.667, 4.243, 6.739], [4.625, 6.351, 7.627], [8.202, 0.136, 6.255], [4.425, 3.103, 7.524], [7.179, 9.641, 5.443], [0.771, 4.534, 8.337], [8.822, 2.155, 8.483], [4.677, 1.736, 8.362], [5.989, 4.307, 10.199], [8.435, 2.931, 7.116], [2.627, 9.559, 9.861], [5.88, 4.285, 13.078], [1.821, 6.543, 11.925], [3.734, 2.583, 11.232], [1.352, 7.004, 6.369], [7.817, 1.752, 6.132], [5.42, 7.312, 5.281], [9.778, 3.491, 6.416], [0.055, 9.073, 10.334], [3.579, 0.453, 5.926], [8.117, 2.524, 11.856], [2.006, 3.444, 6.306], [3.751, 8.707, 10.709], [9.753, 10.49, 5.774], [1.272, 7.04, 8.002], [2.922, 7.676, 11.64], [5.799, 8.831, 5.847], [4.561, 9.571, 11.828], [2.869, 7.014, 5.82], [2.215, 2.025, 11.653], [7.788, 0.97, 8.898], [6.238, 1.427, 8.686], [0.658, 9.84, 6.271], [8.474, 4.492, 10.033], [2.009, 0.063, 5.716], [9.942, 6.624, 9.769], [0.725, 9.852, 7.88], [8.137, 0.411, 10.353], [4.595, 2.002, 12.472], [3.978, 0.544, 7.504], [3.627, 3.347, 6.128], [9.003, 4.726, 14.258], [0.85, 1.016, 9.739], [5.976, 8.555, 7.44], [4.214, 4.76, 5.53], [7.401, 4.099, 7.639], [2.247, 5.806, 13.366], [8.378, 8.03, 11.571], [3.972, 1.979, 9.79], [9.019, 3.843, 11.389], [0.802, 5.964, 9.159], [8.547, 0.894, 11.835], [5.571, 6.493, 11.819], [1.084, 9.924, 9.439], [10.187, 0.938, 12.08], [4.566, 9.791, 5.365], [4.319, 6.324, 6.025], [7.583, 0.225, 12.911], [1.744, 5.734, 10.482], [6.877, 4.353, 22.187], [9.464, 2.599, 23.286], [4.214, 9.602, 23.278], [1.536, 6.229, 15.353], [9.466, 9.599, 23.283], [8.318, 0.853, 23.711], [5.468, 6.1, 21.702], [2.746, 6.102, 21.898], [1.63, 4.352, 22.189], [2.637, 7.471, 18.359], [0.985, 2.802, 17.67], [7.5, 2.772, 19.525], [9.464, 6.098, 23.285], [5.508, 4.355, 23.662], [6.628, 2.599, 17.841], [1.516, 4.2, 19.875], [0.258, 7.854, 23.652], [9.415, 9.232, 17.067], [4.397, 8.135, 18.938], [1.631, 7.853, 22.182], [6.819, 0.932, 20.104], [8.316, 4.352, 23.714], [1.482, 7.447, 19.953], [0.257, 4.348, 23.659], [1.415, 1.031, 19.94], [9.097, 1.614, 18.673], [0.081, 5.894, 19.626], [8.459, 0.508, 17.105], [10.23, 0.77, 15.888], [6.88, 7.847, 22.183], [3.099, 7.23, 16.28], [2.743, 2.604, 21.902], [7.132, 1.14, 15.77], [0.334, 7.738, 15.357], [2.01, 9.455, 17.697], [0.219, 2.594, 21.703], [0.184, 2.581, 19.541], [7.998, 6.098, 21.892], [3.736, 5.618, 18.747], [5.465, 2.61, 21.702], [6.881, 0.852, 22.184], [2.743, 9.603, 21.89], [2.87, 0.71, 18.593], [5.507, 0.854, 23.65], [2.522, 4.188, 17.95], [5.307, 1.792, 16.61], [8.317, 7.845, 23.711], [6.581, 4.511, 20.015], [7.993, 2.604, 21.897], [3.067, 7.856, 23.709], [4.602, 0.035, 17.499], [4.214, 2.604, 23.288], [9.298, 4.073, 19.641], [1.628, 0.852, 22.184], [9.151, 6.98, 19.177], [3.067, 0.851, 23.709], [0.012, 4.897, 14.881], [0.216, 9.603, 21.698], [5.508, 7.853, 23.655], [0.728, 9.5, 16.093], [5.65, 9.783, 19.522], [3.067, 4.356, 23.719], [4.216, 6.103, 23.288], [5.571, 6.204, 19.458], [5.466, 9.598, 21.695], [6.663, 7.885, 19.965], [2.174, 2.206, 14.282], [6.309, 6.294, 17.548], [0.223, 6.098, 21.705], [3.656, 2.482, 17.832], [0.257, 0.847, 23.657], [7.99, 9.6, 21.901], [4.766, 0.651, 14.836], [3.538, 3.804, 13.977], [9.036, 4.885, 12.612], [6.688, 2.159, 13.812], [4.32, 9.092, 15.825], [5.219, 3.458, 15.405], [2.372, 9.659, 14.867], [4.05, 0.393, 19.988], [3.196, 0.455, 13.359], [2.507, 4.433, 15.907], [7.933, 7.814, 17.821], [5.749, 7.847, 14.655], [0.486, 2.759, 15.479], [8.011, 5.78, 14.94], [0.009, 3.288, 11.041], [6.458, 8.358, 12.539], [6.01, 5.761, 15.424], [7.059, 9.8, 17.98], [1.195, 5.914, 17.727], [8.711, 3.158, 14.584]]}, "structure_after_r2SCAN": {"cell_angstrom": [10.5, 10.5, 29.0], "elements": "Si O Si O O Si Si O Si O O O O Si O Si O O O O Si O Si O O Si Si Si O O O O Si O O Si O O O Si O O O Si O Si O O O O O O O Si Si O O O O O O O Si Si Si O Si O O Si O O Hf Hf Hf Hf Hf O O O Hf Hf O Hf Hf O O O O O O Hf O O O O O O Hf Hf O Hf O O O O O O Hf O O O Hf O Hf O Hf Hf O O O O O Hf O Hf O O O O O Hf Hf O Hf Hf O O O O O O O O O Gd O Dy Gd O O O Gd O Dy O Dy O O Gd Dy O O O", "tags": "11110010100100000000010111100001010100101010001010110011000111111111001122212222211122112112121211111212111212122212112122121212122112212111212211111111111111111111", "positions_angstrom": [[7.151, 4.792, 9.132], [3.863, 4.177, 11.44], [0.66, 1.86, 11.098], [0.359, 7.185, 12.122], [0.617, 8.298, 5.773], [5.634, 7.336, 8.453], [5.411, 4.899, 11.594], [6.863, 6.361, 8.903], [9.822, 7.721, 10.958], [8.092, 10.269, 7.849], [0.619, 5.64, 5.909], [4.792, 8.011, 9.65], [3.835, 1.949, 5.283], [0.667, 4.243, 6.739], [4.625, 6.351, 7.627], [8.202, 0.136, 6.255], [4.425, 3.103, 7.524], [7.179, 9.641, 5.443], [0.771, 4.534, 8.337], [8.822, 2.155, 8.483], [4.677, 1.736, 8.362], [5.983, 4.269, 10.157], [8.435, 2.931, 7.116], [2.601, 9.528, 9.881], [5.879, 4.259, 13.028], [1.812, 6.496, 11.918], [3.721, 2.561, 11.188], [1.352, 7.004, 6.369], [7.817, 1.752, 6.132], [5.42, 7.312, 5.281], [9.778, 3.491, 6.416], [0.042, 9.064, 10.332], [3.579, 0.453, 5.926], [8.079, 2.477, 11.795], [2.006, 3.444, 6.306], [3.741, 8.661, 10.697], [9.753, 10.49, 5.774], [1.272, 7.04, 8.002], [2.92, 7.639, 11.649], [5.799, 8.831, 5.847], [4.585, 9.518, 11.78], [2.869, 7.014, 5.82], [2.18, 2.13, 11.635], [7.788, 0.97, 8.898], [6.238, 1.427, 8.686], [0.658, 9.84, 6.271], [8.461, 4.5, 10.021], [2.009, 0.063, 5.716], [9.94, 6.609, 9.741], [0.725, 9.852, 7.88], [8.173, 0.373, 10.318], [4.541, 1.934, 12.428], [3.978, 0.544, 7.504], [3.627, 3.347, 6.128], [8.897, 4.635, 14.258], [0.854, 1.009, 9.758], [5.976, 8.555, 7.44], [4.214, 4.76, 5.53], [7.401, 4.099, 7.639], [2.193, 5.676, 13.3], [8.375, 7.992, 11.532], [3.928, 1.913, 9.764], [8.957, 3.824, 11.379], [0.805, 5.958, 9.154], [8.551, 0.858, 11.804], [5.562, 6.466, 11.739], [1.069, 9.917, 9.444], [10.182, 0.953, 12.078], [4.566, 9.791, 5.365], [4.319, 6.324, 6.025], [7.588, 0.148, 12.844], [1.754, 5.717, 10.459], [6.766, 4.014, 21.908], [9.353, 2.261, 23.007], [4.103, 9.264, 22.999], [1.431, 5.995, 15.32], [9.355, 9.261, 23.004], [8.206, 0.515, 23.432], [5.357, 5.762, 21.424], [2.635, 5.763, 21.619], [1.519, 4.014, 21.911], [2.563, 7.181, 18.175], [0.95, 2.481, 17.469], [7.447, 2.443, 19.308], [9.352, 5.76, 23.006], [5.397, 4.017, 23.383], [6.66, 2.193, 17.593], [1.395, 3.906, 19.636], [0.146, 7.516, 23.373], [9.342, 8.985, 16.882], [4.336, 7.866, 18.599], [1.519, 7.514, 21.903], [6.753, 0.578, 19.818], [8.205, 4.014, 23.435], [1.346, 7.138, 19.706], [0.146, 4.01, 23.38], [1.339, 0.722, 19.707], [9.036, 1.266, 18.477], [-0.052, 5.58, 19.371], [8.285, 0.208, 16.92], [10.042, 0.516, 15.672], [6.768, 7.509, 21.904], [3.039, 6.936, 16.117], [2.632, 2.266, 21.623], [6.996, 0.832, 15.538], [0.258, 7.51, 15.228], [1.958, 9.188, 17.486], [0.108, 2.256, 21.425], [0.098, 2.242, 19.304], [7.887, 5.76, 21.613], [3.633, 5.346, 18.584], [5.353, 2.272, 21.423], [6.769, 0.514, 21.905], [2.632, 9.265, 21.611], [2.828, 0.427, 18.413], [5.395, 0.516, 23.372], [2.464, 3.896, 17.801], [5.21, 1.532, 16.435], [8.206, 7.507, 23.432], [6.488, 4.17, 19.73], [7.882, 2.266, 21.618], [2.956, 7.518, 23.43], [4.562, -0.183, 17.355], [4.103, 2.266, 23.009], [9.215, 3.741, 19.381], [1.517, 0.514, 21.905], [9.014, 6.559, 18.722], [2.956, 0.512, 23.43], [-0.066, 4.662, 14.8], [0.105, 9.265, 21.419], [5.397, 7.514, 23.376], [0.616, 9.292, 15.934], [5.593, 9.442, 19.265], [2.955, 4.017, 23.44], [4.104, 5.764, 23.009], [5.516, 5.888, 19.208], [5.355, 9.26, 21.416], [6.562, 7.544, 19.72], [2.033, 1.936, 14.257], [6.153, 5.943, 17.283], [0.112, 5.759, 21.426], [3.609, 2.228, 17.688], [0.146, 0.509, 23.379], [7.879, 9.261, 21.622], [4.607, 0.428, 14.724], [3.371, 3.588, 13.886], [8.923, 4.843, 12.617], [6.592, 2.03, 13.718], [4.241, 8.83, 15.754], [5.126, 3.21, 15.245], [2.264, 9.388, 14.713], [3.982, 0.043, 19.789], [3.076, 0.231, 13.244], [2.434, 4.185, 15.788], [7.881, 7.411, 17.287], [5.775, 7.661, 14.605], [0.319, 2.493, 15.372], [7.998, 5.757, 14.989], [-0.04, 3.303, 11.035], [6.471, 8.334, 12.558], [5.913, 5.52, 15.183], [6.928, 9.363, 17.639], [1.115, 5.631, 17.509], [8.476, 3.091, 14.546]]}, "notes_on_the_results": {"known_limit": "Where our DFT code holds a lanthanide's 4f shell in the core, it uses pslibrary's PAW files with an added f projector. That projector was set by agreement with VASP, so a repeat in VASP isn't wholly independent. "}, "run_times": ["melt and quench of 2 cells with the learned potential PET-MAD, 64 runs (164 atoms): 2,118 to 5,476 s each on 4 vCPUs (AMD EPYC, Intel Xeon).", "r²SCAN relaxation in VASP, 128 runs (164 atoms): 1,031 to 5,583 s each on 16 vCPUs (AMD EPYC, Intel Xeon).", "HSE06 single point in VASP, 4 runs (164 atoms): 1,487 to 2,239 s each on 16 vCPUs (AMD EPYC)."]}